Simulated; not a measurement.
{"formula": "AgZnInTe3", "space_group": "Cm", "property": "point defect", "of": {"defect": "Fe on Zn's site"}, "method": {"name": "HSE06 supercell at one k-point, with the atoms held where r²SCAN+rVV10 left them after a search in PBEsol, and corrected for its size", "program": "VASP 6.6.1, with our DFT code for the band gap and the permittivities, and pydefect 0.10.1 for the correction", "known_error": "Twelve levels of V to Ni in five semiconductors, none an oxide or halide, lay 0.2 eV too near the valence band on average and up to 0.75."}, "notes": ["Charges from +2 to −4 were calculated, in a supercell of 48 atoms whose images lie 10.9 Å apart. There, at one mean-value k-point, away from Γ, VASP relaxed 38 defect structures with PBEsol, and then, with r²SCAN+rVV10, the best at each charge that the defect held. A relaxation stops, often at its first step in the second functional, once it is predicted to gain under 4 meV more in the first or 8 meV in the second, and that gain is counted. One that runs out of steps may have up to 50 meV left. The size correction (after Kumagai and Oba) uses a static permittivity of 11.3 to 12.0 by axis.", "Where Fe has a partly filled d or f shell, its levels are less sure, since its structures and spins come from semilocal functionals, and a hybrid too can misplace such a shell.", "An electron that might trap itself beside it wasn't sought. Only the nearest neighbours are listed, so longer bonds may be left out.", "The remaining notes are on the crystal's structure and ground state.", "r²SCAN+rVV10 puts Cu's and Ag's filled d levels too high, so such a compound's gap is typically 0.6 to 1.1 eV too narrow, and can close.", "With spin–orbit coupling a gap in r²SCAN+rVV10 is usually too narrow, so it needn't be nearer the real one than the gap without."], "structure": {"cell": {"a": 14.823, "b": 4.45, "c": 6.367, "beta": 115.52}, "sites": [["Ag", "2a", 0, 0, 0], ["Zn", "2a", 0.3389, 0, 0.3382], ["In", "2a", 0.6688, 0, 0.6552], ["Te", "2a", 0.1746, 0, 0.9364], ["Te", "2a", 0.4945, 0, 0.2489], ["Te", "2a", 0.8377, 0, 0.5656]], "relaxed_in": "r²SCAN+rVV10", "starting_structure": "a calculated one, made by putting other elements into a structure from the Materials Project or the Crystallography Open Database and relaxing it with the learned potential PET-OMat"}, "values": {"host_band_gap_eV": 1.02, "stable_charges": [0], "transition_levels": []}, "ground_state": {"method": "r²SCAN+rVV10", "program": "our DFT code", "energy_above_hull_meV_per_atom": 14, "magnetic_order": "none"}, "notes_on_the_results": {"notes": ["VASP then ran HSE06 on four of the defect's structures and on the perfect cell, with the atoms held. Those are the states that were stable in r²SCAN or might become so, with any other spin that lay lowest in PBEsol but that neither of the two could hold, and the hybrid hasn't tested any other charge. The valence-band top is the perfect cell's highest level, moved by r²SCAN's step from its k-point to the true top, and the gap of 1.0 eV is HSE06's by our DFT code. These values leave out spin–orbit coupling, which narrows the ground state's gap by 0.12 eV.", "The defect is neutral at every Fermi level, with no level found in the gap. No positive state was found to be stable in the gap. No negative state was found to be stable in the gap (though the crossing (0/−1) lies only 0.24 eV inside the conduction band).", "Counting from the valence-band top, the study from r²SCAN+rVV10's energies, in the same gap, has (0/−1) at 0.89 eV.", "At a charge of 0, with four unpaired electrons and 96% of the atoms' spin on one Fe, it has 4 Te at 2.60 to 2.65 Å, where Zn had 4 Te at 2.60 to 2.67 Å.", "In HSE06 some of the charge is in a band at a charge of +2, so that state is left out."]}, "run_times": {"this_property": ["Our DFT code, r²SCAN single point, 2 runs (6 atoms): 9 s (48 k-points) and 20 s (192 k-points) on 4 vCPUs (AMD EPYC).", "Our DFT code, r²SCAN single point with band energies (6 atoms, 135 k-points, bands at 164 k-points): 15 s on 16 vCPUs (AMD EPYC).", "Our DFT code, r²SCAN single point with band energies, 2 runs (6 atoms, 135 k-points): 21 s (bands at 16 k-points) and 30 s (bands at 4 k-points) on 4 vCPUs (AMD EPYC).", "Our DFT code, HSE06 single point with band energies (6 atoms, 72 k-points, bands at 1 k-point): 72 s on 16 vCPUs (AMD EPYC).", "Our DFT code, HSE06 single point (6 atoms, 72 k-points): 63 s on 16 vCPUs (AMD EPYC).", "Our DFT code, r²SCAN DFPT Γ-point phonons, permittivity and Born charges with their ground state (6 atoms, 192 k-points, further k-points of its own for the field's response): 1.7 min on 16 vCPUs (AMD EPYC).", "pydefect, finite-size charge corrections, 46 runs: 1 to 3 s each on 4 vCPUs, summing to 99 s.", "Its runs, timed or not, include those on the perfect crystal, and the semilocal search for the defect's structures."]}}